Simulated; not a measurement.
{"case": "Fe in place of Al or Ga at the interface of Al₀.₅Ga₀.₅As on GaAs(001)", "method": "The results below are calculated by density functional theory, and not measured. Each follows the name of its functional. The learned potential PET-MAD relaxed 94 starting structures. From its lowest and displacements of the best, r²SCAN in our DFT code (PAW, 500 eV, Gaussian smearing of 0.1 eV) relaxed 20 to 0.02 eV/Å on a shifted 3×3 k-mesh, and gave the listed sites' values on 7×7. The cell keeps the clean superlattice's size. HSE06, also in our DFT code, ran on the whole cell at r²SCAN's structures. Its value is its difference from r²SCAN on 2×2, added to r²SCAN's. Taking that on 2×2 with another shift instead moves the energies and shifts that are given by up to 0.01 eV. Band edges are the bulk crystal's in the same functional, placed in the cell by the potential at its atoms. A site has spin only where a moment is given, but HSE06 also allows it on the others that have no wide gap. Nothing has spin–orbit coupling.", "check_against_measurements": "Eight partition energies, of B, P and As between Si or Ge and SiGe and of Be and Zn at junctions on GaAs and InP, were compared with values worked out from measured concentrations, after scaling to the measured alloy where that differed. r²SCAN had the preferred side right in all eight and missed them by 0.05 eV (root mean square), and HSE06 by 0.07 eV, against 0.12 eV for guessing no preference. Arsenic was tested only against Ge, and the values on Si are means over two ordered alloys, of which that with 25% Ge gave P no preference. No measurement tested the segregation energies to the interface itself, the shifts, the offsets, any interstitial, any other dopant or host, or any other sort of junction.", "numerical_checks": "In 13 cases at such junctions, r²SCAN single points in VASP came within 0.02 eV of our DFT code's for one segregation energy each and any shift, and a finer k-mesh moved those by up to 0.02 eV. A longer search found no lower site for that energy. In eight more, with Li, Na, Cu, Br, Tl, Pb, Sc and Cd, r²SCAN in VASP came within 0.03 eV.", "limits": "This is one ordered interface at 0 K, with one dopant atom in each cell. It has no steps, dislocations, vacancies, clusters or second phases, which can dominate a real sample, and nothing tests whether so much of the dopant would dissolve.", "interface": "Calculated figures here are r²SCAN's, unless another method is named. The cell is a coherent (001) superlattice of 28 Å of GaAs and 28 Å of Al₀.₅Ga₀.₅As, in the zinc-blende structure, at r²SCAN's lattice constant of GaAs (a = 5.667 Å). The Al₀.₅Ga₀.₅As is compressed by 0.1% in the plane. The Al₀.₅Ga₀.₅As is an ordered stand-in for the random alloy, in which every As has two Al and two Ga neighbours. Its cations have the CuAu order, along an axis in the interface's plane. The two crystals share a plane of As at each interface, which is counted with the crystal below it. The atoms and the period were relaxed in r²SCAN from the ideal lattice's sites. No intermixed or stepped interface was tried, and there are no dislocations.", "definitions": "The segregation energy is that of the cell with Fe on the lowest site found at the interface, less that with it on the lowest found in one side's interior, both in place of Al or Ga. It is negative where the dopant prefers the interface, which reaches from about 4.5 Å under the boundary to 3.6 Å over it. The boundary is the height at which GaAs, below, meets Al₀.₅Ga₀.₅As. The energies in sites count from that lowest site at the interface. Every cell is neutral and has one dopant, so in an interior too the dopants form a sheet. Its carriers can pass to the other side, 1 to 2 nm away, so that reference isn't a bulk crystal's at a set Fermi level. The shift is the rise that the dopant gives to the bands of Al₀.₅Ga₀.₅As against those of GaAs, from the electrostatic potential at each side's deep atoms, followed along its slope to the boundary. Only one of the cell's two interfaces is doped. An offset is the edge of Al₀.₅Ga₀.₅As less that of GaAs. Sites that replace different atoms are compared at the chemical potentials that the crystals GaAs and AlGaAs₂ set. It wasn't tried in place of As or as an interstitial, where it may lie lower.", "warnings": ["There is no value at a lower density, so how far the results are from a lone dopant's is untested."], "dopant_density_in_1e14_per_cm2": 1.56, "segregation_energy_eV": {"from the interior of GaAs": {"r2SCAN": 0.0, "HSE06": -0.01}, "from the interior of Al₀.₅Ga₀.₅As": {"r2SCAN": -0.01, "HSE06": 0.0}}, "band_offset_shift_eV": {"r2SCAN": 0.03, "HSE06": 0.02}, "lowest_site_at_the_interface": {"relaxed_in": "r2SCAN", "place": "the first atomic layer of Al₀.₅Ga₀.₅As", "sort": "in place of Ga", "height_over_the_boundary_A": 1.4, "neighbours": "4 As at 2.43 Å", "replaces_atom": 83, "moment_muB": {"r2SCAN": 5.0}}, "partition_energy_eV": {"inside Al₀.₅Ga₀.₅As less inside GaAs": {"r2SCAN": 0.01, "HSE06": -0.01}}, "band_offsets_eV": {"r2SCAN": {"clean": {"valence": -0.25, "conduction": 0.26}, "doped": {"valence": -0.22, "conduction": 0.29}}, "HSE06": {"clean": {"valence": -0.25, "conduction": 0.24}, "doped": {"valence": -0.23, "conduction": 0.26}}}, "sites": [{"relaxed_in": "r2SCAN", "place": "the interior of GaAs", "sort": "in place of Ga", "height_over_the_boundary_A": -15.6, "neighbours": "4 As at 2.43 Å", "replaces_atom": 33, "moment_muB": {"r2SCAN": 5.0}, "counts_as_the_interface": false, "energy_eV": {"r2SCAN": 0.0, "HSE06": 0.01}}, {"relaxed_in": "r2SCAN", "place": "the eighth atomic layer of GaAs", "sort": "in place of Ga", "height_over_the_boundary_A": -9.9, "neighbours": "4 As at 2.43 Å", "replaces_atom": 49, "moment_muB": {"r2SCAN": 5.0}, "counts_as_the_interface": false, "energy_eV": {"r2SCAN": 0.0}}, {"relaxed_in": "r2SCAN", "place": "the fourth atomic layer of GaAs", "sort": "in place of Ga", "height_over_the_boundary_A": -4.3, "neighbours": "4 As at 2.43 Å", "replaces_atom": 65, "moment_muB": {"r2SCAN": 5.0}, "counts_as_the_interface": true, "energy_eV": {"r2SCAN": 0.0, "HSE06": 0.01}, "band_offset_shift_eV": {"r2SCAN": -0.01, "HSE06": 0.0}}, {"relaxed_in": "r2SCAN", "place": "the second atomic layer of GaAs", "sort": "in place of Ga", "height_over_the_boundary_A": -1.4, "neighbours": "4 As at 2.43 Å", "replaces_atom": 73, "moment_muB": {"r2SCAN": 5.0}, "counts_as_the_interface": true, "energy_eV": {"r2SCAN": 0.01}, "band_offset_shift_eV": {"r2SCAN": 0.02}}, {"relaxed_in": "r2SCAN", "place": "the first atomic layer of Al₀.₅Ga₀.₅As", "sort": "in place of Al", "height_over_the_boundary_A": 1.4, "neighbours": "4 As at 2.43 Å", "replaces_atom": 81, "moment_muB": {"r2SCAN": 5.0}, "counts_as_the_interface": true, "energy_eV": {"r2SCAN": 0.01}, "band_offset_shift_eV": {"r2SCAN": 0.03}}, {"relaxed_in": "r2SCAN", "place": "the first atomic layer of Al₀.₅Ga₀.₅As", "sort": "in place of Ga", "height_over_the_boundary_A": 1.4, "neighbours": "4 As at 2.43 Å", "replaces_atom": 83, "moment_muB": {"r2SCAN": 5.0}, "counts_as_the_interface": true, "energy_eV": {"r2SCAN": 0.0, "HSE06": 0.0}, "band_offset_shift_eV": {"r2SCAN": 0.03, "HSE06": 0.02}}, {"relaxed_in": "r2SCAN", "place": "the interior of Al₀.₅Ga₀.₅As", "sort": "in place of Ga", "height_over_the_boundary_A": 12.8, "neighbours": "4 As at 2.44 Å", "replaces_atom": 115, "moment_muB": {"r2SCAN": 5.0}, "counts_as_the_interface": false, "energy_eV": {"r2SCAN": 0.01, "HSE06": 0.0}}, {"relaxed_in": "r2SCAN", "place": "the interior of Al₀.₅Ga₀.₅As", "sort": "in place of Al", "height_over_the_boundary_A": 12.8, "neighbours": "4 As at 2.43 Å", "replaces_atom": 113, "moment_muB": {"r2SCAN": 5.0}, "counts_as_the_interface": false, "energy_eV": {"r2SCAN": 0.03}}], "change_in_an_electrons_potential_energy": {"about": "In r²SCAN, with the dopant on that lowest site: the median over the other atoms in slices of 4 Å, against the deep atoms of GaAs.", "height_over_the_boundary_A": [-26, -22, -18, -14, -10, -6, -1, 2, 6, 10, 14, 18, 22, 26, 28], "eV": [0.0, 0.0, 0.0, 0.0, 0.0, 0.0, 0.02, 0.04, 0.03, 0.02, 0.01, 0.01, 0.01, 0.01, 0.0]}, "structures": {"about": "Cartesian positions in Å, both relaxed in r²SCAN. The doped one has the lowest site at the interface, and began from PET-MAD's relaxed structure. Atoms count from 1.", "cell": [[8.0147, 0.0, 0.0], [0.0, 8.0147, 0.0], [0.0, 0.0, 56.7324]], "boundary_z": 27.62, "clean": ["Ga 0.001 0.000 0.704", "Ga 4.008 4.008 0.704", "Ga 4.007 0.001 0.701", "Ga 0.001 4.008 0.701", "As 2.005 0.001 2.119", "As 6.013 4.009 2.119", "As 6.011 -0.002 2.119", "As 2.004 4.005 2.119", "Ga 2.004 2.003 3.536", "Ga 6.013 6.011 3.536", "Ga 2.005 6.011 3.534", "Ga 6.011 2.003 3.533", "As 4.008 2.004 4.951", "As 0.002 6.010 4.951", "As 4.009 6.010 4.951", "As 0.000 2.002 4.951", "Ga 0.001 -0.001 6.368", "Ga 4.008 4.007 6.368", "Ga 4.008 0.000 6.367", "Ga 0.001 4.006 6.367", "As 2.005 0.000 7.784", "As 6.012 4.008 7.785", "As 6.012 0.000 7.784", "As 2.005 4.006 7.784", "Ga 2.004 2.003 9.201", "Ga 6.012 6.011 9.202", "Ga 2.005 6.011 9.200", "Ga 6.010 2.004 9.200", "As 4.008 2.005 10.618", "As 0.001 6.011 10.617", "As 4.008 6.012 10.618", "As -0.001 2.004 10.617", "Ga -0.001 0.000 12.034", "Ga 4.007 4.008 12.035", "Ga 4.006 0.001 12.034", "Ga 0.000 4.008 12.034", "As 2.003 0.002 13.451", "As 6.010 4.010 13.451", "As 6.010 0.003 13.450", "As 2.003 4.009 13.451", "Ga 2.001 2.006 14.867", "Ga 6.009 6.014 14.867", "Ga 2.002 6.013 14.868", "Ga 6.008 2.006 14.867", "As 4.005 2.007 16.284", "As -0.002 6.013 16.284", "As 4.006 6.014 16.284", "As -0.003 2.006 16.284", "Ga -0.002 0.002 17.700", "Ga 4.005 4.010 17.701", "Ga 4.004 0.003 17.701", "Ga -0.003 4.010 17.700", "As 2.000 0.003 19.118", "As 6.008 4.011 19.118", "As 6.008 0.004 19.117", "As 2.000 4.010 19.117", "Ga 2.001 2.007 20.535", "Ga 6.008 6.015 20.534", "Ga 2.001 6.014 20.534", "Ga 6.008 2.007 20.534", "As 4.004 2.006 21.951", "As -0.003 6.013 21.950", "As 4.004 6.014 21.951", "As -0.003 2.007 21.951", "Ga -0.002 0.002 23.366", "Ga 4.005 4.010 23.366", "Ga 4.005 0.002 23.368", "Ga -0.003 4.010 23.368", "As 2.000 0.000 24.783", "As 6.007 4.008 24.783", "As 6.011 0.001 24.783", "As 2.003 4.008 24.783", "Ga 2.004 2.004 26.198", "Ga 6.011 6.012 26.198", "Ga 2.004 6.011 26.201", "Ga 6.012 2.004 26.201", "As 4.006 2.003 27.619", "As -0.002 6.011 27.619", "As 4.009 6.009 27.619", "As 0.003 2.003 27.619", "Al 0.002 -0.001 29.036", "Al 4.009 4.006 29.037", "Ga 4.009 -0.001 29.037", "Ga 0.001 4.007 29.036", "As 2.002 -0.002 30.456", "As 6.010 4.006 30.456", "As 6.015 -0.003 30.457", "As 2.007 4.004 30.457", "Al 2.006 2.000 31.876", "Al 6.012 6.009 31.876", "Ga 2.005 6.008 31.878", "Ga 6.013 2.002 31.878", "As 4.007 2.003 33.297", "As -0.002 6.010 33.297", "As 4.012 6.006 33.297", "As 0.006 1.998 33.297", "Al 0.002 -0.003 34.717", "Al 4.009 4.004 34.717", "Ga 4.010 -0.003 34.718", "Ga 0.001 4.005 34.717", "As 2.003 -0.001 36.137", "As 6.010 4.007 36.137", "As 6.016 -0.005 36.137", "As 2.008 4.002 36.137", "Al 2.005 2.001 37.557", "Al 6.012 6.008 37.557", "Ga 2.005 6.008 37.557", "Ga 6.012 2.001 37.558", "As 4.006 2.004 38.977", "As -0.002 6.011 38.977", "As 4.011 6.006 38.978", "As 0.004 1.999 38.977", "Al 0.000 -0.002 40.397", "Al 4.007 4.005 40.398", "Ga 4.007 -0.002 40.398", "Ga 0.000 4.005 40.397", "As 2.001 0.001 41.818", "As 6.008 4.009 41.818", "As 6.013 -0.004 41.818", "As 2.006 4.003 41.817", "Al 2.002 2.002 43.238", "Al 6.010 6.010 43.238", "Ga 2.002 6.010 43.238", "Ga 6.010 2.003 43.238", "As 4.003 2.006 44.658", "As -0.004 6.013 44.658", "As 4.008 6.008 44.658", "As 0.001 2.001 44.658", "Al -0.003 0.000 46.078", "Al 4.004 4.007 46.078", "Ga 4.004 0.000 46.078", "Ga -0.003 4.007 46.078", "As 1.998 0.004 47.498", "As 6.005 4.011 47.498", "As 6.011 -0.001 47.498", "As 2.003 4.006 47.498", "Al 2.001 2.005 48.918", "Al 6.008 6.012 48.918", "Ga 2.001 6.012 48.918", "Ga 6.008 2.005 48.918", "As 4.002 2.008 50.338", "As -0.005 6.015 50.338", "As 4.007 6.010 50.338", "As 0.000 2.002 50.338", "Al -0.002 0.001 51.759", "Al 4.005 4.009 51.759", "Ga 4.006 0.002 51.757", "Ga -0.002 4.008 51.757", "As 2.001 0.003 53.178", "As 6.008 4.012 53.178", "As 6.010 0.000 53.179", "As 2.003 4.006 53.179", "Al 2.003 2.005 54.598", "Al 6.010 6.013 54.598", "Ga 2.003 6.012 54.599", "Ga 6.010 2.006 54.599", "As 4.005 2.007 56.016", "As -0.002 6.013 56.016", "As 4.008 6.010 56.016", "As 0.000 2.003 56.016"], "doped": ["Ga 0.022 -0.020 0.702", "Ga 4.029 3.987 0.702", "Ga 4.029 -0.020 0.699", "Ga 0.022 3.987 0.699", "As 2.026 -0.019 2.118", "As 6.033 3.988 2.118", "As 6.032 -0.022 2.118", "As 2.025 3.985 2.118", "Ga 2.026 1.983 3.535", "Ga 6.033 5.991 3.535", "Ga 2.026 5.991 3.533", "Ga 6.033 1.983 3.533", "As 4.030 1.983 4.951", "As 0.022 5.991 4.951", "As 4.029 5.990 4.951", "As 0.021 1.983 4.951", "Ga 0.022 -0.020 6.367", "Ga 4.029 3.987 6.367", "Ga 4.029 -0.020 6.367", "Ga 0.022 3.987 6.367", "As 2.026 -0.020 7.784", "As 6.033 3.987 7.784", "As 6.033 -0.021 7.784", "As 2.025 3.987 7.784", "Ga 2.025 1.983 9.201", "Ga 6.033 5.991 9.201", "Ga 2.025 5.991 9.201", "Ga 6.033 1.983 9.201", "As 4.029 1.983 10.618", "As 0.022 5.991 10.618", "As 4.029 5.991 10.618", "As 0.022 1.983 10.618", "Ga 0.022 -0.020 12.035", "Ga 4.029 3.987 12.035", "Ga 4.029 -0.020 12.035", "Ga 0.022 3.987 12.035", "As 2.025 -0.021 13.452", "As 6.033 3.987 13.452", "As 6.033 -0.021 13.452", "As 2.025 3.987 13.452", "Ga 2.025 1.983 14.869", "Ga 6.032 5.991 14.869", "Ga 2.025 5.991 14.869", "Ga 6.032 1.983 14.869", "As 4.029 1.983 16.286", "As 0.021 5.991 16.286", "As 4.029 5.991 16.286", "As 0.021 1.983 16.286", "Ga 0.021 -0.020 17.703", "Ga 4.029 3.987 17.702", "Ga 4.029 -0.020 17.703", "Ga 0.021 3.987 17.703", "As 2.025 -0.020 19.120", "As 6.032 3.987 19.120", "As 6.033 -0.020 19.120", "As 2.025 3.987 19.119", "Ga 2.026 1.984 20.537", "Ga 6.032 5.990 20.537", "Ga 2.026 5.990 20.537", "Ga 6.032 1.984 20.537", "As 4.028 1.983 21.954", "As 0.021 5.991 21.954", "As 4.029 5.991 21.954", "As 0.021 1.983 21.954", "Ga 0.021 -0.020 23.372", "Ga 4.028 3.987 23.370", "Ga 4.028 -0.020 23.374", "Ga 0.021 3.987 23.371", "As 2.024 -0.021 24.788", "As 6.031 3.986 24.787", "As 6.033 -0.020 24.788", "As 2.026 3.988 24.787", "Ga 2.025 1.984 26.205", "Ga 6.031 5.990 26.205", "Ga 2.026 5.991 26.209", "Ga 6.031 1.983 26.208", "As 4.026 1.962 27.630", "As 0.019 5.994 27.625", "As 4.030 6.013 27.631", "As 0.023 1.980 27.625", "Al 0.020 -0.020 29.052", "Al 4.027 3.987 29.023", "Fe 4.027 -0.019 29.044", "Ga 0.020 3.987 29.039", "As 2.040 -0.025 30.450", "As 6.026 3.988 30.453", "As 6.015 -0.018 30.450", "As 2.030 3.985 30.453", "Al 2.025 1.979 31.869", "Al 6.030 5.994 31.869", "Ga 2.022 5.987 31.878", "Ga 6.032 1.985 31.877", "As 4.024 1.985 33.295", "As 0.014 5.991 33.296", "As 4.031 5.988 33.295", "As 0.026 1.982 33.296", "Al 0.020 -0.021 34.714", "Al 4.027 3.986 34.714", "Ga 4.027 -0.021 34.715", "Ga 0.020 3.986 34.717", "As 2.021 -0.018 36.135", "As 6.028 3.988 36.136", "As 6.034 -0.023 36.135", "As 2.027 3.985 36.136", "Al 2.024 1.983 37.555", "Al 6.032 5.991 37.555", "Ga 2.024 5.991 37.556", "Ga 6.032 1.982 37.556", "As 4.025 1.985 38.976", "As 0.018 5.993 38.976", "As 4.030 5.988 38.976", "As 0.023 1.981 38.976", "Al 0.021 -0.021 40.396", "Al 4.028 3.987 40.396", "Ga 4.028 -0.021 40.396", "Ga 0.021 3.987 40.396", "As 2.022 -0.018 41.817", "As 6.029 3.989 41.816", "As 6.034 -0.023 41.816", "As 2.027 3.984 41.816", "Al 2.025 1.983 43.236", "Al 6.032 5.991 43.236", "Ga 2.025 5.990 43.236", "Ga 6.032 1.983 43.236", "As 4.026 1.986 44.657", "As 0.019 5.993 44.657", "As 4.031 5.988 44.657", "As 0.024 1.981 44.657", "Al 0.022 -0.021 46.077", "Al 4.029 3.987 46.077", "Ga 4.029 -0.021 46.076", "Ga 0.021 3.987 46.076", "As 2.023 -0.018 47.497", "As 6.030 3.989 47.497", "As 6.035 -0.023 47.496", "As 2.027 3.984 47.497", "Al 2.025 1.983 48.917", "Al 6.033 5.991 48.917", "Ga 2.025 5.991 48.916", "Ga 6.033 1.983 48.916", "As 4.027 1.986 50.337", "As 0.019 5.994 50.337", "As 4.031 5.988 50.337", "As 0.024 1.980 50.337", "Al 0.022 -0.020 51.758", "Al 4.029 3.987 51.758", "Ga 4.029 -0.020 51.755", "Ga 0.022 3.987 51.755", "As 2.025 -0.018 53.177", "As 6.032 3.989 53.177", "As 6.034 -0.023 53.177", "As 2.026 3.985 53.177", "Al 2.026 1.983 54.596", "Al 6.033 5.991 54.596", "Ga 2.026 5.991 54.597", "Ga 6.033 1.983 54.597", "As 4.028 1.985 56.014", "As 0.021 5.992 56.014", "As 4.030 5.989 56.014", "As 0.023 1.982 56.014"]}, "run_times": ["r²SCAN relaxation in our DFT code (160 atoms): 239 s on 16 vCPUs (AMD EPYC).", "search of the dopant's sites with the learned potential PET-MAD (160 atoms): 216 s on 16 vCPUs (AMD EPYC).", "r²SCAN relaxation in our DFT code, 20 runs (160 atoms): 399 to 937 s each on 32 vCPUs (AMD EPYC).", "r²SCAN single point in our DFT code, 12 runs (2 to 160 atoms): 5 to 247 s each on 16 vCPUs (AMD EPYC).", "r²SCAN single point in our DFT code, 8 runs (160 atoms): 508 to 978 s each on 60 vCPUs (AMD EPYC, Intel Xeon).", "r²SCAN single point in our DFT code (160 atoms): 361 s on 32 vCPUs (AMD EPYC).", "HSE06 single point in our DFT code, 2 runs (160 atoms): 181 to 202 s each on 32 vCPUs (AMD EPYC).", "HSE06 single point in our DFT code, 8 runs (160 atoms): 217 to 339 s each on 60 vCPUs (AMD EPYC, Intel Xeon).", "r²SCAN band edges of a bulk crystal in our DFT code, 4 runs (2 to 8 atoms): 2 to 16 s each on 16 vCPUs (AMD EPYC).", "HSE06 band edges of a bulk crystal in our DFT code, 2 runs (2 to 8 atoms): 8 to 33 s each on 16 vCPUs (AMD EPYC)."]}